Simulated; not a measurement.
{"formula": "NaYbSe2", "space_group": "P6_3/mmc", "property": "relaxed structure and formation energy", "method": {"name": "r²SCAN+rVV10", "program": "our DFT code", "known_error": "On compounds with a large volume per atom in our tests, it missed measured formation enthalpies by 0.06 eV per atom and volumes by 1.7% on average. Its competing phases and elements may have used any of our builds. Put on one zero, their energies agreed within 0.13 meV per atom in nine of ten, but about one magnetic run in fifty ended in another state."}, "notes": ["The values with spin–orbit coupling rest on a further run, with no atom moved and the spins started along c. All the others leave it out. In our tests on six compounds, our DFT code and VASP differed by 0.01 eV per atom on average in the coupling's effect on the formation energy.", "The hull is built from a list of measured and predicted phases of these elements, in the same method. Most of those were relaxed by a learned potential and then loosely by DFT, which in a few left the potential's cell as it was.", "The states at the Fermi level are averaged over about 0.1 eV.", "The formation energy is relative to bcc Na, fcc Yb and trigonal Se.", "r²SCAN binds trivalent Yb too weakly, by about 0.6 eV for each Yb atom beyond its usual error, and divalent YbCl₂ by 0.4, in our tests against measurement. It also puts Yb's filled 4f levels too high, which narrows the gap of a compound of divalent Yb or closes it.", "r²SCAN+rVV10 can give a metal moments that are too large, or that the real one lacks, and can choose the wrong order."], "caution": "Some of these results are doubtful; see the notes after them.", "values": {"formation_energy_eV_per_atom": -1.751, "energy_above_hull_meV_per_atom": 32, "cohesive_energy_eV_per_atom": 3.95, "band_gap_eV": 0.0, "states_at_fermi_level_per_eV_per_atom": 0.67, "unenhanced_sommerfeld_coefficient_mJ_per_K2_per_mol_of_atoms": 1.57, "density_g_per_cm3": 5.89, "volume_Å3_per_atom": 24.95, "magnetic_order": "antiferromagnetic", "kind_of_order_is_decided_in_this_method": true, "net_moment_μB_per_formula_unit": 0.0, "formation_energy_with_spin_orbit_eV_per_atom": -1.77, "band_gap_with_spin_orbit_eV": 0.0, "states_at_fermi_level_with_spin_orbit_per_eV_per_atom": 0.75, "dimensions_of_bonding": 3, "is_polar": false, "nearest_neighbours_Å": {"Yb–Se": 2.83, "Na–Se": 3.02}, "neighbours": {"Na": "6 Se at 3.02 Å [NaSe₆ trigonal prism]", "Yb": "6 Se at 2.83 Å [YbSe₆ octahedron]", "Se": "3 Yb at 2.83 Å and 3 Na at 3.02 Å"}, "lowest_mixture_of_other_formulas": [{"formula": "NaYb2Se3", "space_group": "Immm", "share_of_atoms": 0.75, "formation_energy_eV_per_atom": -2.047, "structure_is_by_analogy": true}, {"formula": "Na2Se2", "space_group": "P6_3/mmc", "share_of_atoms": 0.25, "formation_energy_eV_per_atom": -0.987, "structure_is_from": "the Materials Project"}], "energy_above_that_mixture_meV_per_atom": 32}, "measured": ["Measured on NaYbSe2 (R-3m): band gap 1.9 eV (optical absorption).", "Measured on NaYbSe2 (R-3m): optical gap 1.9 eV (roughly, at an unstated temperature, by optical absorption).", "Measured on NaYbSe2 (R-3m): saturation moment per atom 0.1225 μB (single crystal, in a saturating field, along c, 0.47 K, pulsed-field magnetization).", "Measured on NaYbSe2 (R-3m): saturation moment per atom 0.375 μB (single crystal, in a saturating field, in the basal plane, 0.47 K, high-field magnetization).", "Measured on NaYbSe2 (R-3m): volume 24.67 Å³/atom (298 K, diffraction)."], "structure": {"cell": {"a": 4.09, "c": 13.778}, "sites": [["Na", "2c", "1/3", "2/3", 0.25], ["Yb", "2a", 0, 0, 0], ["Se", "4f", "1/3", "2/3", 0.6128]], "relaxed_in": "r²SCAN+rVV10", "before_relaxation": {"source": "a guess, made by putting other elements into another crystal's structure, and relaxing or resizing it with learned potentials", "space_group": "P6_3/mmc", "cell": {"a": 4.069, "c": 13.981}, "sites": [["Na", "2c", "1/3", "2/3", 0.25], ["Yb", "2a", 0, 0, 0], ["Se", "4f", "1/3", "2/3", 0.6125]]}}, "notes_on_the_results": {"notes": ["DFT reaches this structure both by itself and after a learned potential has taken the relaxation's first steps. No distortion of lower symmetry was looked for, except any that an order of spins or orbitals brings, so the crystal may be unstable against one.", "Through its 6 Se, Na shares edges with 6 Na and 6 Yb, and corners with 6 Yb. Through its 6 Se, Yb shares edges with 6 Na and 6 Yb, and corners with 6 Na.", "Another structure of this formula, a measured one (COD 8100306) in space group R-3m, lies 21 meV per atom below the crystal. That structure has a formation energy of −1.771 eV per atom and 24.6 Å³ per atom, and is listed with 4 atoms in its primitive cell. On its own mesh of k-points, that structure's gap is zero in r²SCAN+rVV10 (a full calculation may find another magnetic order, and a gap that differs by about 1 eV).", "The relaxed crystal is itself among the listed phases, one built by analogy with a form of CsYbSe₂.", "With an open 4f shell on Yb, the crystal may really have a gap: in our tests r²SCAN left none in NaYbS₂, to which HSE06 gave 2.2 eV."]}, "run_times": {"relaxation_and_ground_state": ["The learned potential PET-MAD, first guess at the structure, which DFT may not use (8 atoms): 10 s on 4 vCPUs (AMD EPYC).", "Our DFT code, r²SCAN+rVV10 single point, 12 runs (8 atoms): from 10 s (243 k-points, light settings) to 27 s (400 k-points, spin-polarised, light settings) on 4 vCPUs (Intel Xeon), summing to 4.2 min.", "Our DFT code, r²SCAN+rVV10 single point, 11 runs (spin-polarised): from 11 s (16 atoms, 36 k-points, light settings) to 3.0 min (32 atoms, 144 k-points) on 16 vCPUs (Intel Xeon), summing to 8.2 min.", "Our DFT code, r²SCAN+rVV10 relaxation, 4 runs (spin-polarised): from 14 s (8 atoms, 243 k-points, 6 steps) to 1.7 min (32 atoms, 144 k-points, 4 steps) on 16 vCPUs, summing to 3.3 min.", "Our DFT code, r²SCAN+rVV10 single point with band energies (16 atoms, 288 k-points, bands at 134 k-points, spin-polarised): 74 s on 16 vCPUs (Intel Xeon).", "Our DFT code, r²SCAN+rVV10 single point with density of states (16 atoms, 48 k-points, 384-point k-mesh for the density of states, spin-polarised): 43 s on 16 vCPUs (Intel Xeon).", "Our DFT code, r²SCAN+rVV10+SOC single point with density of states (16 atoms, 48 k-points, 384-point k-mesh for the density of states): 2.0 min on 16 vCPUs (Intel Xeon).", "Together these used 4.4 vCPU-hours."]}}